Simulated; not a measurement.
{"formula": "C10H15N3O8", "space_group": "P1", "property": "band gap", "method": {"name": "HSE06, without phonons or spin–orbit coupling, but for the values that name the coupling", "program": "dft", "known_error": "In our tests on crystals of molecules or rare-gas atoms, HSE06's gap was 2 to 4.6 eV narrower than our G₀W₀'s and 3.8 narrower than one measured band gap, though 0.3 above one edge of absorption."}, "notes": ["Coordinates of k are in the reciprocal axes of the conventional cell."], "structure": {"cell": {"a": 5.199, "b": 7.636, "c": 8.178, "alpha": 71.05, "beta": 76.94, "gamma": 80.51}, "sites": [["C", "1a", 0, 0, 0], ["C", "1a", 0.0265, 0.0727, 0.1501], ["C", "1a", 0.5199, 0.4144, 0.2788], ["C", "1a", 0.5498, 0.1104, 0.333], ["C", "1a", 0.7328, 0.3396, 0.6309], ["C", "1a", 0.7794, 0.1713, 0.2237], ["C", "1a", 0.7991, 0.5409, 0.5776], ["C", "1a", 0.8457, 0.5731, 0.7451], ["C", "1a", 0.8764, 0.815, 0.0774], ["C", "1a", 0.9456, 0.7633, 0.6931], ["H", "1a", 0.0984, 0.9558, 0.2541], ["H", "1a", 0.1791, 0.1695, 0.0983], ["H", "1a", 0.2019, 0.4385, 0.765], ["H", "1a", 0.2072, 0.2642, 0.4451], ["H", "1a", 0.2663, 0.9039, 0.8079], ["H", "1a", 0.3486, 0.0989, 0.8276], ["H", "1a", 0.4, 0.8972, 0.9794], ["H", "1a", 0.4517, 0.5562, 0.2756], ["H", "1a", 0.4877, 0.9726, 0.3921], ["H", "1a", 0.6251, 0.6331, 0.5359], ["H", "1a", 0.6542, 0.5729, 0.8346], ["H", "1a", 0.8235, 1.0296, 0.6306], ["H", "1a", 0.8896, 0.4544, 0.1219], ["H", "1a", 0.8795, 0.1023, 0.9135], ["H", "1a", 0.9983, 0.5945, 0.3326], ["O", "1a", 0.0201, 0.4324, 0.8319], ["O", "1a", 0.0355, 0.6688, 0.0993], ["O", "1a", 0.0317, 0.5775, 0.4502], ["O", "1a", 0.1802, 0.784, 0.6729], ["O", "1a", 0.516, 0.3019, 0.731], ["O", "1a", 0.6291, 0.8231, 0.1219], ["O", "1a", 0.7541, 0.8993, 0.6714], ["O", "1a", 0.9035, 0.2226, 0.5753], ["N", "1a", 0.2694, 0.9732, 0.8966], ["N", "1a", 0.3931, 0.2637, 0.3644], ["N", "1a", 0.7523, 0.3613, 0.1924]], "relaxed_in": "r²SCAN+rVV10", "starting_structure": "a measured one from the Crystallography Open Database"}, "values": {"band_gap_eV": 5.76, "gap_type": "direct", "valence_top_at": "zone-boundary point k = (0.5, 0.5, 0.5)", "conduction_bottom_at": "zone-boundary point k = (0.5, 0.5, 0.5)", "least_direct_gap_eV": 5.76, "band_gap_with_spin_orbit_eV": 5.76}, "ground_state": {"method": "r²SCAN+rVV10", "program": "dft", "energy_above_hull_meV_per_atom": 161, "band_gap_eV": 4.68, "magnetic_order": "none"}, "notes_on_the_results": {"notes": ["The valence bands are as high at the zone-boundary point k = (0.5, 0.5, 0), to within 0.01 eV.", "Spin–orbit coupling doesn't change the gap in r²SCAN on this structure, and so is taken not to change HSE06's.", "The remaining notes are on the crystal's structure and ground state.", "Its volume ends 6% smaller than in the measured structure from which it began. The calculation leaves out thermal and zero-point expansion."]}, "run_times": {"this_property": ["HSE06 single point with band energies (36 atoms, 24 k-points, bands at 4 k-points): 27 s on 16 vCPUs (AMD EPYC).", "r²SCAN single point, 2 runs (36 atoms): 7 s (36 k-points) and 23 s (140 k-points) on 16 vCPUs (AMD EPYC).", "r²SCAN single point with band energies, 2 runs (36 atoms, 36 k-points): 9 s (bands at 7 k-points) and 20 s (bands at 102 k-points) on 16 vCPUs (AMD EPYC).", "r²SCAN+SOC single point with band energies (36 atoms, 36 k-points, with a search for the band edges over many further k-points): 58 s on 16 vCPUs (AMD EPYC).", "Together these used 38 vCPU-minutes.", "Of these, the runs added for a study of the band edges with spin–orbit coupling (methods run: r²SCAN, r²SCAN+SOC) used 31 vCPU-minutes.", "A calculation may also rest on runs that weren't added for it."]}}